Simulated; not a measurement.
{"title": "Electromigration barriers: the Zr vacancy on Al3Zr(110)", "crystal": {"formula": "Al3Zr", "structure": "D023", "space group": "I4/mmm (139)", "r²SCAN conventional cell's edges in Å, and its angles": [4.002, 4.002, 17.224, 90.0, 90.0, 90.0]}, "face": "An ideal cut, bare and relaxed, with no search for a reconstruction or segregation. It has Al outermost. Of this plane's 2 ideal cuts it's the lowest in r²SCAN, at the exact composition. Those cuts are all between whole layers. A face with only part of its top layer wasn't among them, and can be lower.", "method": "Plane-wave PAW DFT, in a periodic slab of 96 atoms, 9.9 Å thick, with its lowest layers held, about 15 Å of vacuum and a dipole correction, at the perfect crystal's lattice at 0 K, with no spin–orbit coupling or zero-point energy. The learned potential PET-MAD proposed the starting structures, and gives none of the values. Structures and vibrations are r²SCAN's, without spin, with 0.25 eV of Gaussian smearing and k-points about 0.26 Å⁻¹ apart. Energies are single points on an interpolated mesh that is twice as fine, extrapolated from 0.15 eV of smearing to none, each with a search for lower electronic and magnetic states at 0.37 Å⁻¹. PBEsol and RPBE take those structures, scaled to their own volumes of the crystal. The smooth cutoff's middle is 360 eV in r²SCAN and 360 eV in the others.", "lab_check": "This method missed its lab check. The main method differed from 11 measured barriers of a metal's own adatom, on faces of Al, Cu, Ir, Rh and W, by 22% on average (9 too high), and gave no value for 1 more. Our limit for passing is 20%. Vacancies, formation energies and compounds' faces are unchecked.", "our_tests": "In r²SCAN, on pure metals, larger slabs moved 47 defects' easiest barriers on average by 5% of their mean size (0.29 eV at most, and 8 by over 10%), their formation energies by 10% (0.22 eV, and 22), and 39 activation energies by 4% (0.28 eV, and 7). Denser k-points moved barriers and activation energies by under 1% on average, and δD's prefactor by up to twofold. Compounds' faces weren't tested so. A search can miss a lower form or route. ", "about": "As this defect travels it carries 1 Zr atom the other way. A migration barrier is the highest saddle of the lowest route found on which the defect advances without end, over the lowest form that has the same atoms, which needn't lie on that route. How much it carries depends on its number too, so the activation energy adds its formation energy, with atoms taken from or given to the bulk. That is an effective energy at 300 °C, with the chemical potentials that the bulk's single defects set at the exact composition. δD is its number per area in equilibrium, with its vibrations' entropy, times its diffusion coefficient and an atom's volume, on a terrace with no steps or thermal expansion. Neither δD nor the activation energy is given where it forms for under 0.15 eV in this slab, since a face with so cheap a defect wouldn't stay as it was cut. Rates are from classical harmonic transition-state theory, with the forms in equilibrium with each other, and are poor for barriers under about 0.15 eV. All methods use r²SCAN's vibrations of all the free atoms, in which any mode under 0.9 THz counts as that, but for a saddle's unstable one. Diffusion is that of a walk on the listed hops. A hop with no prefactor of its own takes that of r²SCAN's limiting one, and a form with no vibrations of its own takes the entropy of r²SCAN's lowest. The walk's count of parallel paths can be threefold off. The temperatures stand for a working chip, an accelerated test and the hottest step in making its wiring, at zero pressure. The current's force isn't calculated here. Lengths are in Å, volumes in Å³, charges in e and moments in μB. Bader charges are rough, and are left out where the program found their basins unstable. In r²SCAN the Zr vacancy on (110) rests at 0 K as Al vacancy and Al on Zr's site, which is 0.21 eV lower, and its barrier counts from there.", "search": {"about": "The potential tried hops of near atoms of either element into an empty site, and of two in a chain where one alone fell back. The defect had to stay within about 5 Å across, with at most three further misplaced atoms or empty sites, and no deeper than 1.6 Å. That width left out its displaced neighbours. It sought no saddle over 7 eV. r²SCAN screened the likely hops by single points, and refined the lowest routes by climbing-image elastic bands.", "on the potential": {"forms": 9, "elastic bands": 60}, "in r²SCAN": {"single points": 6, "relaxations": 2, "elastic bands": 0}}, "supercell": [[8.4887, -8.6122, 0.0], [8.4887, 8.6122, 0.0], [0.0, 0.0, 25.0]], "top layers of the clean face, in r²SCAN": {"Al": {"mean Bader charge": -0.2}, "Zr": {"mean Bader charge": 0.93}}, "forms, with energies over each method's lowest": [{"form": 1, "energy, eV": {"r²SCAN": 0.0, "PBEsol": 0.0, "RPBE": 0.0}, "in r²SCAN": {"parts": [{"part": "Al vacancy", "site's depth under the top": 0.0, "neighbours": {"Al": "1 at 2.73, 1 at 2.81, 1 at 2.91, 1 at 2.96, 1 at 3.16", "Zr": "1 at 2.83, 1 at 2.84"}, "neighbours in the perfect cell": {"Al": "2 at 2.74, 2 at 2.80, 1 at 2.86", "Zr": "2 at 2.91"}}, {"part": "Al on Zr's site", "site's depth under the top": 1.5, "neighbours": {"Al": "1 at 2.67, 2 at 2.70, 1 at 2.75, 1 at 2.83, 1 at 2.90, 1 at 2.94, 1 at 2.98, 2 at 3.03, 1 at 3.26"}}], "the parts' distances from each other, from an antisite's lattice site": [4.93], "structure": {"elements, in order": "Al36Zr12Al36Zr11", "positions": [[11.3183, -2.1616, 6.5], [5.6591, 2.1616, 6.5], [1.4148, 0.0, 7.9148], [4.2444, 0.0, 7.9148], [9.9035, -4.3061, 7.9148], [4.2444, 4.3061, 7.9148], [14.1478, -2.1616, 9.3296], [2.8296, 2.1616, 9.3296], [4.2444, 0.0, 10.7444], [1.4148, 0.0, 10.7444], [4.2444, 4.3061, 10.7444], [9.9035, -4.3061, 10.7444], [8.4887, 6.4505, 6.5], [11.3183, 2.1616, 6.5], [7.0739, 0.0, 7.9148], [9.9035, 0.0, 7.9148], [7.0739, 4.3061, 7.9148], [9.9035, 4.3061, 7.9148], [2.8296, -2.1616, 9.3296], [8.4887, 2.1616, 9.3296], [9.9035, 0.0, 10.7444], [7.0739, 0.0, 10.7444], [9.9035, 4.3061, 10.7444], [7.0739, 4.3061, 10.7444], [5.6591, -2.1616, 6.5], [8.4887, -6.4505, 6.5], [12.733, 0.0, 7.9148], [15.5626, 0.0, 7.9148], [4.2444, -4.3061, 7.9148], [7.0739, -4.3061, 7.9148], [8.4887, -2.1616, 9.3296], [14.1478, 2.1616, 9.3296], [15.5626, 0.0, 10.7444], [12.733, 0.0, 10.7444], [7.0739, -4.3061, 10.7444], [4.2444, -4.3061, 10.7444], [2.8296, 2.045, 6.5], [14.1478, -2.045, 6.5], [5.6591, 2.045, 9.3296], [11.3183, -2.045, 9.3296], [8.4887, 2.045, 6.5], [2.8296, -2.045, 6.5], [11.3183, 2.045, 9.3296], [8.4887, 6.5672, 9.3296], [14.1478, 2.045, 6.5], [8.4887, -2.045, 6.5], [8.4887, -6.5672, 9.3296], [5.6591, -2.045, 9.3296], [11.3113, -2.1523, 12.1481], [5.6563, 2.1444, 12.2538], [1.4966, 0.0023, 13.7076], [4.3127, 0.0147, 13.5618], [9.873, -4.3051, 13.4835], [4.1997, 4.283, 13.5154], [14.1552, -2.0287, 15.2502], [3.0219, 2.1167, 15.1164], [5.8347, 2.3764, 15.2188], [4.5727, 0.1848, 16.1836], [4.3151, 4.4304, 16.2378], [10.0049, -4.3731, 16.1389], [8.496, 6.4919, 12.1639], [11.3227, 2.1621, 12.1502], [7.0353, 0.063, 13.6776], [9.885, 0.0192, 13.6323], [7.1186, 4.3503, 13.5337], [9.9065, 4.3243, 13.4887], [2.8932, -2.0511, 15.1842], [8.524, 2.1513, 15.2581], [9.8881, 0.0475, 16.3982], [7.1605, 0.0328, 16.3945], [9.9412, 4.3626, 16.1557], [7.1462, 4.459, 16.2591], [5.6671, -2.1462, 12.144], [8.4892, -6.4748, 12.1772], [12.7446, 0.0058, 13.6328], [15.5591, 0.0079, 13.6514], [4.2563, -4.2962, 13.482], [7.0783, -4.3303, 13.5035], [8.5148, -2.0965, 15.2587], [14.1659, 2.0517, 15.2838], [15.5002, -0.0065, 16.4633], [12.748, 0.0053, 16.4139], [7.1345, -4.3575, 16.1504], [4.2951, -4.3288, 16.1461], [2.8171, 2.0103, 12.1438], [14.1448, -2.0329, 12.1855], [11.3154, -2.0574, 14.9503], [8.4966, 2.0309, 12.1724], [2.8398, -2.0155, 12.1605], [11.3285, 2.0964, 14.9575], [8.5051, 6.6126, 14.9923], [14.1498, 2.0103, 12.1791], [8.487, -2.0183, 12.1832], [8.5305, -6.6013, 15.0205], [5.7106, -2.1211, 14.958]]}}}, {"form": 2, "energy, eV": {"r²SCAN": 0.21, "PBEsol": 0.21, "RPBE": 0.18}, "in r²SCAN": {"parts": [{"part": "Zr vacancy", "site's depth under the top": 1.5}]}}], "hops, with energies likewise": [], "directions": {"along [-110]": "The search found no route that advances without end.", "across [-110]": "The search found no route that advances without end."}, "for reference, copper's vacancy on (111), calculated alike": {"migration barrier, eV": {"r²SCAN": 0.74, "PBEsol": 0.75, "RPBE": 0.63}, "activation energy, with its formation, eV": {"r²SCAN": 1.61, "PBEsol": 1.68, "RPBE": 1.35}}, "run_times": ["r²SCAN relaxation of the crystal, and its stresses in each functional, in the DFT code (8 atoms): 140 s on 16 vCPUs (AMD EPYC).", "r²SCAN relaxation of the clean face in the DFT code (32 atoms): 25 s on 16 vCPUs (Intel Xeon).", "r²SCAN relaxation, 3 runs (95 to 96 atoms): 9 to 10 s each on one H100.", "r²SCAN single point, with a search for lower electronic states, in the DFT code (96 atoms): 277 s on 16 vCPUs (Intel Xeon 6975P-C).", "PBEsol single point, with a search for lower electronic states, in the DFT code, 3 runs (95 to 96 atoms): 14 to 17 s each on one H100.", "RPBE single point, with a search for lower electronic states, in the DFT code, 3 runs (95 to 96 atoms): 17 to 39 s each on one H100.", "r²SCAN vibrations in the DFT code (96 atoms): 29 s on one H100.", "search for forms and paths on a learned potential (95 atoms): 813 s on 16 vCPUs (AMD EPYC).", "r²SCAN single points on proposed structures in the DFT code (95 atoms): 127 s on 16 vCPUs (Intel Xeon).", "r²SCAN single point, with a search for lower electronic states, in the DFT code, 2 runs (95 atoms): 18 to 21 s each on one H100.", "r²SCAN vibrations, for some of the atoms, in the DFT code, 3 runs (95 atoms): 70 to 82 s each on one H100."]}